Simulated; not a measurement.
{"formula": "Sm3IrO7", "space_group": "Pm", "property": "altermagnetism and spin splitting", "method": {"name": "r²SCAN", "program": "our DFT code", "known_error": "Its classing of a given order agreed with a second analysis for all 137 antiferromagnets in our tests, and r²SCAN overstated the largest splitting by 40% in the one metal that we set against photoemission (Yang et al., arXiv:2405.12575)."}, "notes": ["A mean splitting is over a k-mesh with points where symmetry allows no splitting, which in our tests made it typically 5% too low, and can hide most of a small one.", "The class leaves out the moments of the 4f electrons that are held in the core, and so holds only while those have no order of their own.", "The remaining notes are on the crystal's structure and ground state.", "The crystal's structure is within 0.1 Å of space group Amm2.", "Sm is calculated as trivalent, with its 4f electrons held in the core, so their moment and levels are left out. Its PAW file is pslibrary's, regenerated with an added f projector that was set by agreement with VASP.", "Sm's empty 4f level may really lie below the conduction band, and narrow the gap.", "The ground state's values with spin–orbit coupling are our DFT code's without it, plus the changes that VASP finds in r²SCAN, since our DFT code can't add it with our PAW files that hold 4f electrons in the core.", "The magnetic orders were compared without spin–orbit coupling, which is strong on Ir, and can change which is lowest.", "r²SCAN can choose the wrong magnetic order, or give one to a crystal that really has none."], "caution": "Some of these results are doubtful; see the notes after them.", "structure": {"cell": {"a": 6.514, "b": 7.409, "c": 6.598, "beta": 110.17}, "sites": [["Sm", "1a", 0, 0, 0], ["Sm", "1a", 0.4374, 0, 0.5607], ["Sm", "1b", 0.0452, 0.5, 0.1458], ["Sm", "1b", 0.5935, 0.5, 0.6074], ["Sm", "2c", 0.5547, 0.2471, 0.1165], ["Ir", "2c", 0.0136, 0.2517, 0.5728], ["O", "1a", 0.1055, 0, 0.6699], ["O", "1a", 0.3648, 0, 0.1954], ["O", "1a", 0.6261, 0, 0.9198], ["O", "1b", 0.4145, 0.5, 0.239], ["O", "1b", 0.6681, 0.5, 0.9675], ["O", "1b", 0.9176, 0.5, 0.4743], ["O", "2c", 0.0591, 0.291, 0.8787], ["O", "2c", 0.3123, 0.2933, 0.6073], ["O", "2c", 0.7005, 0.2108, 0.5148], ["O", "2c", 0.9462, 0.2124, 0.2545]], "relaxed_in": "r²SCAN", "starting_structure": "a calculated one from the Materials Project"}, "values": {"is_altermagnet_without_4f_moments": true, "largest_spin_moment_within_a_sphere_without_4f_moments_μB": 0.8, "wave_type": "d", "mean_splitting_in_the_top_1_eV_of_filled_states_eV": 0.013, "mean_splitting_in_the_bottom_1_eV_of_empty_states_eV": 0.007, "largest_splitting_in_those_filled_states_eV": 0.071, "is_clearly_below_other_sorts_of_order": false, "best_other_order_less_best_altermagnet_meV_per_magnetic_atom": -2.2}, "ground_state": {"method": "r²SCAN", "program": "our DFT code", "energy_above_hull_meV_per_atom": 2, "magnetic_order_without_4f_moments": "antiferromagnetic"}, "notes_on_the_results": {"notes": ["These values belong to the calculated collinear order, which may well not be the real one, and another order would have others. With no atom moved, an order that alternates from cell to cell lies 2.2 meV per Ir lower than the order that the search found.", "In the calculated order, spins are opposed in all of the Ir–Ir pairs at 3.68 Å and in all at 3.73 Å. The real crystal's pattern can be another.", "It is an altermagnet, of d-wave type. No translation or inversion takes one spin's atoms to the other's, but a mirror does. So the two spins' bands are split, with a sign that changes across two surfaces through Γ. Of the orders that were searched, the best that isn't an altermagnet lies within 1 meV per Ir of it, which is too close to rank. That compares the best order of each sort on the structure and k-points of the search's rougher runs, and so leaves out what each gains by relaxing. An order that alternates from cell to cell is no altermagnet. For each of the 7 distinct ways to double the cell, the one that is most like this order was also run, with no atom moved from this order's own relaxed structure. The lowest of those, which alternates across the (001) planes, lies 2.2 meV per Ir lower. The energy that is given for the best other order counts the lowest of the doubled cells too.", "The splittings leave out spin–orbit coupling, and are between each band and the same band of the other spin at its k-point. The largest splitting found in the top 1 eV of the filled states is 0.071 eV, between −0.83 and −0.76 eV from the valence top, at a point near k = (0.5, 0.25, −0.12). Bands are paired in order of energy, which understates a splitting where they cross. Here k is in the reciprocal axes of the conventional cell. Spin–orbit coupling can quench or turn the moments of Ir, so the real order is unsure.", "Its class and wave type belong to the distorted crystal, and can be others in space group Cmcm, with which the relaxation began.", "The remaining notes are on the crystal's structure and ground state.", "The crystal's relaxation began in space group Cmcm with 22 atoms in the primitive cell, and didn't keep that symmetry.", "The pattern of the opposed spins is in doubt, since the order that was lowest in rougher runs seems to lack a change of structure by which the ground state gained.", "The ground state's band edges weren't searched for again with spin–orbit coupling, so its gap with that may be too wide.", "Without a U, the gap in r²SCAN of a compound with moments on an open d shell can be several times too narrow.", "By the formula's charges, its Ir has four 5d electrons, and in an octahedron spin–orbit coupling usually leaves such an ion with no moment (J = 0). So the real crystal may well have no moments on Ir, and no order of them. In our tests K₂OsBr₆ and Ba₂YIrO₆ kept their moments even with the coupling, though both are really non-magnetic (Warzanowski et al., doi:10.1103/PhysRevB.108.125120, 2023; and Hammerath et al., arXiv:1707.06027, 2017)."]}, "run_times": {"this_property": ["Our DFT code, r²SCAN single point, 8 runs (spin-polarised): from 26 s (22 atoms, 64 k-points) to 94 s (44 atoms, 32 k-points) on 16 vCPUs (AMD EPYC), summing to 7.8 min."]}}